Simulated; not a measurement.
{"formula": "Ti5Si3", "space_group": "P6_3/mcm", "property": "the elastic constants, and the bulk, shear and Young's moduli", "method": {"name": "small strains, starting from the crystal as relaxed in SCAN", "program": "VASP 6.6.1", "run_in": "SCAN", "as_run": ["VASP strained the relaxed crystal, in SCAN."], "in_general": "The cell is strained slightly along each independent direction, its atoms are relaxed, and the elastic constants are read from the stresses, in the ground state's own method and magnetic order. The moduli are Hill's means for a dense polycrystal at 0 K. They say how a perfect crystal gives at first, and nothing of when it yields or breaks. Our DFT code, VASP or ABINIT gives the forces and stresses, and our own scripts fit the constants to them. Outside our DFT code they also relax the atoms, and they correct VASP's stress for its cutoff."}, "notes": ["VASP strained the relaxed crystal, in SCAN."], "values": {"bulk_modulus_in_GPa": 149, "shear_modulus_in_GPa": 100, "Young's_modulus_in_GPa": 245}, "structure": {"cell": {"a": 7.442, "c": 5.103}, "sites": [["Ti", "4d", "1/3", "2/3", 0], ["Ti", "6g", 0.25, 0, 0.25], ["Si", "6g", 0.6079, 0, 0.25]], "relaxed_in": "SCAN", "starting_structure": "a measured one from the Crystallography Open Database"}, "notes_on_the_results": {"notes": ["Elastic constants in GPa (atoms relaxed under strains of about 2%, x along a and y in the plane of a and b): C₁₁ = 299, C₁₂ = 118, C₁₃ = 56.7, C₃₃ = 285, C₄₄ = 98.2.", "A polycrystal, by Hill's mean: bulk modulus 149 GPa, shear modulus 99.9 GPa, Young's modulus 245 GPa, Poisson's ratio 0.23."]}, "run_times": {"this_calculation": ["The learned potential PET-OMat, finite-difference Hessian to precondition DFT's relaxation, 4 runs (16 atoms): 11 to 13 s each on 4 vCPUs (AMD EPYC), summing to 46 s.", "VASP, SCAN relaxation in a fixed cell for the elastic constants, 2 runs (16 atoms, 704 k-points, 3 steps): 12 to 14 min each on 16 vCPUs (AMD EPYC).", "VASP, SCAN relaxation in a fixed cell for the elastic constants, 2 runs (16 atoms, 704 k-points): 29 min (4 steps) and 56 min (6 steps) on 32 vCPUs.", "Together these used 52 vCPU-hours."]}}